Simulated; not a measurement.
{"formula": "Sc3RhAg", "space_group": "Cmcm", "property": "relaxed structure and formation energy", "method": {"name": "r²SCAN", "program": "dft", "known_error": "On alloys and other crystals with few anions or none in our tests, it missed measured formation enthalpies by 0.05 eV per atom and volumes by 1.5% on average. Its competing phases and elements may have used any of our builds. Put on one zero, their energies agreed within 0.13 meV per atom in nine of ten, but about one magnetic run in fifty ended in another state."}, "notes": ["A learned potential took the relaxation's first steps, and DFT finished it. No distortion of lower symmetry was looked for, except any that an order of spins or orbitals brings, so the crystal may be unstable against one.", "The hull is built from a list of measured and predicted phases of these elements, in the same method. Most of those were relaxed by a learned potential and then loosely by DFT, which in a few left the potential's cell as it was.", "In our tests the cohesive energies of 22 transition metals missed by 0.4 eV per atom on average, and a compound carries its elements' errors in proportion.", "The states at the Fermi level are averaged over about 0.1 eV.", "A label such as Sc1 counts that element's sites, in the structure's order.", "The formation energy is relative to hcp Sc (ferromagnetic in r²SCAN, unlike the real metal; the moments lower that metal by about 40 meV per Sc atom), fcc Rh and fcc Ag.", "Our list of phases has no other structure of this formula, so none was compared.", "r²SCAN can give a metal moments that are too large, or that the real one lacks, and can choose the wrong order."], "structure": {"cell": {"a": 4.733, "b": 17.311, "c": 4.737}, "sites": [["Sc", "4c", 0, 0.064, 0.25], ["Sc", "4c", 0, 0.2499, 0.25], ["Sc", "4c", 0, 0.4362, 0.25], ["Rh", "4c", 0, 0.6577, 0.25], ["Ag", "4c", 0, 0.8444, 0.25]], "relaxed_in": "r²SCAN", "before_relaxation": {"source": "a calculated one from the Alexandria database", "space_group": "Cmcm", "cell": {"a": 4.734, "b": 17.539, "c": 4.74}, "sites": [["Sc", "4c", 0, 0.0637, 0.25], ["Sc", "4c", 0, 0.2499, 0.25], ["Sc", "4c", 0, 0.4364, 0.25], ["Rh", "4c", 0, 0.6579, 0.25], ["Ag", "4c", 0, 0.8443, 0.25]]}}, "values": {"formation_energy_eV_per_atom": -0.484, "energy_above_hull_meV_per_atom": 73, "cohesive_energy_eV_per_atom": 4.56, "band_gap_eV": 0.0, "states_at_fermi_level_per_eV_per_atom": 0.6, "unenhanced_sommerfeld_coefficient_mJ_per_K2_per_mol_of_atoms": 1.42, "density_g_per_cm3": 5.91, "volume_Å3_per_atom": 19.41, "magnetic_order": "ferromagnetic", "kind_of_order_is_decided_in_this_method": true, "net_moment_μB_per_formula_unit": 1.32, "dimensions_of_bonding": 3, "is_polar": false, "nearest_neighbours_Å": {"Sc–Ag": 2.85, "Sc–Rh": 2.85}, "neighbours": {"Sc1": "2 Ag at 2.85 Å, 2 Rh at 2.87 Å and 9 Sc (1 at 3.22, 4 at 3.24 and 4 at 3.35 Å)", "Sc2": "4 Rh (2 at 2.85 and 2 at 2.86 Å), 4 Ag at 2.88 Å and 6 Sc (2 at 3.22 and 4 at 3.35 Å)", "Sc3": "2 Ag at 2.85 Å, 2 Rh at 2.87 Å and 9 Sc (1 at 3.22, 4 at 3.24 and 4 at 3.35 Å)", "Rh": "8 Sc (2 at 2.85, 2 at 2.86 and 4 at 2.87 Å) and 5 Ag (1 at 3.23 and 4 at 3.35 Å)", "Ag": "8 Sc (4 at 2.85 and 4 at 2.88 Å) and 5 Rh (1 at 3.23 and 4 at 3.35 Å)"}, "lowest_mixture_of_other_formulas": [{"formula": "Sc4RhAg", "space_group": "F-43m", "share_of_atoms": 0.6, "formation_energy_eV_per_atom": -0.481, "structure_is_from": "Alexandria"}, {"formula": "ScAg", "space_group": "Pm-3m", "share_of_atoms": 0.2, "formation_energy_eV_per_atom": -0.266, "structure_is_from": "the Materials Project"}, {"formula": "ScRh", "space_group": "Pm-3m", "share_of_atoms": 0.2, "formation_energy_eV_per_atom": -1.075, "structure_is_from": "the Materials Project"}], "energy_above_that_mixture_meV_per_atom": 73}, "run_times": {"relaxation_and_ground_state": ["The learned potential PET-MAD, first guess at the structure, which DFT may not use (10 atoms): 14 s on 4 vCPUs (Intel Xeon).", "r²SCAN single point, 4 runs (10 atoms): from 12 s (48 k-points, spin-polarised) to 22 s (160 k-points, spin-polarised, light settings) on 4 vCPUs (AMD EPYC), summing to 63 s.", "r²SCAN single point, 16 runs (spin-polarised): from 17 s (20 atoms, 80 k-points, light settings) to 95 s (40 atoms, 144 k-points) on 16 vCPUs, summing to 9.5 min.", "r²SCAN relaxation, 5 runs (spin-polarised): from 33 s (10 atoms, 216 k-points, 6 steps) to 3.9 min (40 atoms, 144 k-points, 4 steps) on 16 vCPUs, summing to 7.8 min.", "r²SCAN single point, 3 runs (10 atoms, 160 k-points, spin-polarised, light settings): 1.7 to 4.5 min each on 4 vCPUs (AMD EPYC), summing to 8.6 min.", "r²SCAN single point, 4 runs (20 atoms, 80 k-points, spin-polarised, light settings): 35 to 63 s each on 16 vCPUs (AMD EPYC), summing to 3.1 min.", "r²SCAN single point with band energies (10 atoms, 576 k-points, bands at 214 k-points, spin-polarised): 32 s on 16 vCPUs (AMD EPYC).", "Together these used 6.3 vCPU-hours."]}}